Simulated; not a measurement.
{"property": "core-level binding energies and their shifts (XPS)", "surface": "bare Al(111)", "species": "HCl (hydrogen chloride), after a reaction on the surface. It is split into Cl (bonded to the surface's Al) and H (bonded to the surface's Al). Within the adsorbate 1 Cl–H bond opened.", "structure_from": "r²SCAN+rVV10 in our DFT code relaxed it, after a search with a learned potential. That search was for the whole adsorbate and met this product on the way, so other products may lie lower, and the barrier to it wasn't calculated. In that functional it lies at -1.10 eV from the clean slab and the free adsorbate.", "series": ["Core levels of the products of the adsorption of the hydrides of Si, P, S and Cl on bare Al(111), changing the element", "Core levels of the products of the adsorption of the hydrogen halides on bare Al(111), changing the halogen", "Core levels of the products of the adsorption of chlorinating gases on bare Al(111), changing the gas", "Core levels of the products of the adsorption of HCl on the close-packed faces of bare metals, changing the metal"], "slab": "The slab was cut from the bulk crystal, with 4 atomic layers. The lowest 2 are held at the bulk's places. Here its cell has 64 Al, Cl and H in all, on 1.10 nm², which makes 0.91 of the added species per nm².", "definition": "A binding energy is the energy that takes one electron out of that atom's core shell, with the other electrons relaxed and the nuclei held, as in the main line of an X-ray photoelectron spectrum (XPS). It counts from the Fermi level. For a shift from a gas, the clean face's work function is added. A shift is this line less the other, so that a positive one is a higher binding energy. Its initial-state part is the change in the depth of the shell's Kohn–Sham level without a hole, and its final-state part is the rest, which is negative where the hole is better screened. Satellites, multiplets and vibrations are left out.", "method": "Plane-wave PAW DFT in VASP 6.6.1, in r²SCAN, RPBE and PBEsol, all on that one structure, with a cutoff of 450 eV, real-space projectors, Gaussian smearing of 0.15 eV, a Γ-centred 3×3 mesh, and the Coulomb kernel cut off across the vacuum. The PAW files are Al_GW, Cl_GW and H. Each energy is the difference of two self-consistent total energies, with and without the hole (ΔSCF). The hole is spherical and has no spin, and the rest of the core is frozen. The runs have no spin. The electron goes to the Fermi level. Our own classical correction, for a charge and its mirror image with the calculated dipole, takes out the repulsion of the hole's periodic images. Charges are Bader's, from critic2, and count the hole's own. They're only a rough guide to a shift, since a hole makes its atom's basin swell, and the border between two atoms of one element moves easily. So a species' gain of Bader electrons overstates what the hole draws from the slab, most of all where its atom is bonded to the surface. A bond here is a distance within about 0.4 Å of the sum of two covalent radii.", "scale": "The calculation gives only differences, so each functional is made to match one measured line of each element, which no shift depends on: Cl 2p3/2 at 207.39 eV in HCl gas (as given by Beach, 1985); Al 2p3/2 at 72.7 eV from the Fermi level in aluminium (as given by Preobrajenski et al., 2021).", "known_errors": "Our lab check was on faces of metals, clean and with atoms or small molecules. r²SCAN missed 19 measured shifts of the substrate's own top atoms by 0.07 eV on average, or 20% of their mean size (RPBE by 0.06 eV and PBEsol by 0.06 eV), and by 0.1 at most, and had the right sign in 15 of the 15 of 0.2 eV or more. It missed 34 binding energies by 0.20 eV on average, or 0.05% (RPBE by 0.26 eV and PBEsol by 0.27 eV), and by 0.7 at most. In a change of those from one species or surface to another it missed by 0.29 eV, or 23% of the changes' mean size. That met our own marks. It had no case like this one, with such a species on this sort of substrate, so these values' errors may be larger. On the molecules by which we chose the PAW files, r²SCAN's shifts differed on average from those of all-electron PySCF, whose whole core relaxes, by 0.09 eV for Cl (3%; 7 molecules; 0.03 eV in the final-state part alone) and 0.15 eV for Al (6%; 6 molecules; 0.09 eV in the final-state part alone). In tests on Al, Cu or Ru, a line moved by 0.02 eV on average and 0.07 at most with the holes twice as far apart, at the same coverage (6 holes, in PBEsol); by 0.01 eV on average and 0.02 at most with a finer k-mesh (6 holes, in PBEsol); by 0.04 eV on average and 0.14 at most with a cutoff of 600 eV and exact projectors (6 holes, in r²SCAN). At the top of a tall species the holes' distance moved one by 0.11 eV. No thicker slab of a metal was tested. No shift of a surface species from a free molecule was checked against measurements, and such a one also has the error of the face's vacuum level. The lines are for this coverage, and include the field of the species in the other cells. In three PBEsol tests outside metals, a quarter of the coverage moved a line by 0.14 to 0.37 eV, or 14 to 27% of the species' change to the vacuum level. A line also depends on its structure: bonds 0.02 Å shorter moved one molecule's Hf 4f by 0.22 eV.", "substrate": {"about": "Its own lines are of a hole in a supercell of 64 atoms of the bulk crystal, at the slab's calculated lattice. The scales' crystals have lattices of their own, so even a pure metal's line can differ a little from the one that sets its scale.", "binding_energy_eV": {"Al 2p3/2": {"r²SCAN": 72.65, "RPBE": 72.64, "PBEsol": 72.64}}, "clean_face's_work_function_eV": {"r²SCAN": 4.07, "RPBE": 3.97, "PBEsol": 4.1}, "work_function_with_the_species_in_r²SCAN_eV": 4.76}, "lines": [{"line": "Cl 2p3/2", "atom": "Cl1", "which_is": "Cl, bonded to Al of the surface", "atoms_like_it_with_itself": 1, "bond_lengths_ang": {"surface Al": [2.18]}, "height_over_the_clean_face's_outermost_heavy_atom_ang": 2.6, "binding_energy_eV": {"r²SCAN": 198.08, "RPBE": 198.12, "PBEsol": 198.17}, "shifts": [{"from": "free HCl's Cl bonded to H", "eV": {"r²SCAN": -5.25, "RPBE": -5.3, "PBEsol": -5.12}, "initial-state_part_in_r²SCAN_eV": -1.55, "final-state_part_in_r²SCAN_eV": -3.7}], "in_r²SCAN": {"bader_charge_without_and_with_the_hole_e": [-0.83, -0.1], "species'_gain_of_bader_electrons_with_the_hole": 0.27, "correction_for_the_hole's_images_already_included_eV": -0.05}}, {"line": "Al 2p3/2", "atom": "Al2", "which_is": "surface Al bonded to 6 Al, and to Cl of the species", "atoms_like_it_with_itself": 1, "bond_lengths_ang": {"Al": [2.85, 2.86, 2.86, 2.86, 2.86, 2.86], "species Cl": [2.18]}, "height_over_the_clean_face's_outermost_heavy_atom_ang": 0.4, "binding_energy_eV": {"r²SCAN": 73.0, "RPBE": 73.01, "PBEsol": 73.0}, "shifts": [{"from": "the substrate's own line", "eV": {"r²SCAN": 0.35, "RPBE": 0.36, "PBEsol": 0.36}, "initial-state_part_in_r²SCAN_eV": 0.28, "final-state_part_in_r²SCAN_eV": 0.07}], "in_r²SCAN": {"bader_charge_without_and_with_the_hole_e": [0.83, -0.38], "correction_for_the_hole's_images_already_included_eV": 0.0}}, {"line": "Al 2p3/2", "atom": "Al3", "which_is": "surface Al bonded to H and 6 Al", "atoms_like_it_with_itself": 1, "bond_lengths_ang": {"H": [1.61], "Al": [2.85, 2.85, 2.85, 2.85, 2.86, 2.86]}, "height_over_the_clean_face's_outermost_heavy_atom_ang": 0.4, "binding_energy_eV": {"r²SCAN": 72.42, "RPBE": 72.46, "PBEsol": 72.46}, "shifts": [{"from": "the substrate's own line", "eV": {"r²SCAN": -0.24, "RPBE": -0.19, "PBEsol": -0.18}, "initial-state_part_in_r²SCAN_eV": -0.31, "final-state_part_in_r²SCAN_eV": 0.07}], "in_r²SCAN": {"bader_charge_without_and_with_the_hole_e": [0.89, -0.46], "correction_for_the_hole's_images_already_included_eV": 0.0}}], "agreement_of_the_functionals": {"shifts_whose_sign_they_agree_on": 3, "shifts_whose_sign_they_disagree_on": 0, "their_mean_span": "0.08 eV, or 4% of the shifts' mean size"}, "clean_face's_top_atoms'_binding_energies_in_r²SCAN_eV": ["Al bonded to 9 Al, 0.0 Å deep: 72.58", "Al bonded to 12 Al, 2.3 Å deep: 72.63"], "structure": {"about": "In Å, with z along the outward normal. The atoms with lines are numbered, and the rest of the species and the slab's nearest atoms follow.", "cell_ang": [[11.281, 0.0, 0.0], [-5.641, 9.77, 0.0], [0.0, 0.0, 20.0]], "atoms": ["Cl1 0.00 0.00 0.00", "Al2 0.02 -0.01 -2.18", "Al3 4.26 -2.46 -2.20", "H 4.25 -2.46 -0.59", "Al 5.67 -4.90 -2.57", "Al 5.66 0.00 -2.57", "Al 7.08 -2.46 -2.57", "Al -1.39 2.44 -2.57", "Al 2.83 -4.90 -2.57", "Al 2.85 0.00 -2.59", "Al 1.43 2.44 -2.59", "Al -2.81 -0.02 -2.57", "Al -1.40 -2.46 -2.59", "Al 1.43 -2.46 -2.59", "Al 4.26 -4.05 -4.85", "Al 5.64 -1.66 -4.85", "Al 2.87 -1.66 -4.85", "Al -1.36 0.78 -4.84", "Al 1.41 0.78 -4.85", "Al 0.03 -1.61 -4.85"]}, "run_times": ["the ground state of a slab in VASP, in PBEsol and then RPBE and then r²SCAN (66 atoms): 354 s on 16 vCPUs (AMD EPYC).", "a core hole of a slab in VASP, in PBEsol and then RPBE and then r²SCAN, 3 runs (66 atoms): 272 to 493 s each on 16 vCPUs (AMD EPYC)."]}